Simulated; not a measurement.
{"formula": "Ca4Bi2O9", "space_group": "P-3c1", "property": "relaxed structure and formation energy", "method": {"name": "r²SCAN", "program": "dft", "known_error": "On oxides and halides in our tests, it missed measured formation enthalpies by 0.07 eV per atom and volumes by 1% on average. Its competing phases and elements may have used any of our builds. Put on one zero, their energies agreed within 0.13 meV per atom in nine of ten, but about one magnetic run in fifty ended in another state."}, "notes": ["A learned potential took the relaxation's first steps, and DFT finished it. No distortion of lower symmetry was looked for, except any that an order of spins or orbitals brings, so the crystal may be unstable against one.", "The values with spin–orbit coupling rest on a further run, with no atom moved. All the others leave it out. In our tests on four compounds of Pb, formation energies lay 0.12 eV per atom below measured enthalpies on average without the coupling, and 0.03 below with it.", "The hull is built from a list of measured and predicted phases of these elements, in the same method. Most of those were relaxed by a learned potential and then loosely by DFT, which in a few left the potential's cell as it was.", "Without spin–orbit coupling, which lowers free atoms of Tl, Pb, Bi and Po, the cohesive energy is too high.", "A label such as Ca1 counts that element's sites, in the structure's order.", "The formation energy is relative to fcc Ca, rhombohedral Bi and O₂ molecules.", "The gap in r²SCAN is typically 20 to 30% too narrow, by our tests."], "caution": "Some of these results are doubtful; see the notes after them.", "values": {"formation_energy_eV_per_atom": -2.252, "energy_above_hull_meV_per_atom": 7, "cohesive_energy_eV_per_atom": 4.82, "band_gap_eV": 2.09, "gap_is_direct": false, "least_direct_gap_eV": 2.17, "density_g_per_cm3": 5.53, "volume_Å3_per_atom": 14.45, "magnetic_order": "none", "formation_energy_with_spin_orbit_eV_per_atom": -2.191, "band_gap_with_spin_orbit_eV": 2.12, "least_direct_gap_with_spin_orbit_eV": 2.2, "dimensions_of_bonding": 3, "is_polar": false, "nearest_neighbours_Å": {"Bi–O": 2.07, "Ca–O": 2.3}, "neighbours": {"Ca1": "6 O (3 at 2.33 and 3 at 2.44 Å) [CaO₆ octahedron, angles 79 to 104°]", "Ca2": "6 O (3 at 2.30 and 3 at 2.39 Å) [CaO₆ octahedron, angles 77 to 107°]", "Bi": "6 O (3 at 2.07 and 3 at 2.22 Å) [BiO₆ octahedron, angles 74 to 103°]", "O1": "2 Bi at 2.22 Å and 2 Ca at 2.30 Å", "O2": "1 Bi at 2.07 Å and 3 Ca (1 at 2.33, 1 at 2.39 and 1 at 2.44 Å)"}, "shortest_distances_of_other_pairs_Å": {"Bi–Bi": 3.17, "Ca–Ca": 3.25, "Ca–Bi": 3.4}, "lowest_mixture_of_other_formulas": [{"formula": "Ca5Bi3O12", "space_group": "P-62m", "share_of_atoms": 0.889, "formation_energy_eV_per_atom": -2.191, "structure_is_by_analogy": true}, {"formula": "CaO2", "space_group": "C2/c", "share_of_atoms": 0.067, "formation_energy_eV_per_atom": -2.161, "structure_is_from": "OQMD"}, {"formula": "CaO", "space_group": "Fm-3m", "share_of_atoms": 0.044, "formation_energy_eV_per_atom": -3.219, "structure_is_from": "the Materials Project"}], "energy_above_that_mixture_meV_per_atom": -17}, "structure": {"cell": {"a": 5.753, "c": 15.122}, "sites": [["Ca", "4d", "1/3", "2/3", 0.0227], ["Ca", "4d", "1/3", "2/3", 0.3075], ["Bi", "4c", 0, 0, 0.1451], ["O", "6f", 0.2689, 0, 0.25], ["O", "12g", 0.0387, 0.3432, 0.9125]], "relaxed_in": "r²SCAN", "before_relaxation": {"source": "a calculated one from the Alexandria database", "space_group": "P-3c1", "cell": {"a": 5.822, "c": 15.344}, "sites": [["Ca", "4d", "1/3", "2/3", 0.0231], ["Ca", "4d", "1/3", "2/3", 0.308], ["Bi", "4c", 0, 0, 0.1454], ["O", "6f", 0.2707, 0, 0.25], ["O", "12g", 0.0387, 0.3463, 0.9125]]}}, "notes_on_the_results": {"notes": ["Through its 6 O, Ca1 shares a face with 1 Ca, edges with 3 Ca, and corners with 3 Ca (Ca–O–Ca 126°) and 6 Bi. Through its 6 O, Ca2 shares a face with 1 Ca, edges with 3 Bi, and corners with 6 Ca (Ca–O–Ca 109 to 126°) and 3 Bi. Through its 6 O, Bi shares a face with 1 Bi, edges with 3 Ca, and corners with 9 Ca.", "The crystal lies 7 meV per atom above another structure of this formula, one built by analogy with a form of Ca₄Nb₂O₉, in space group P2_1/c. That structure has a formation energy of −2.258 eV per atom and 13.7 Å³ per atom, and is listed with 60 atoms in its primitive cell. On its own mesh of k-points, that structure's gap is 1.6 eV in r²SCAN.", "The relaxed crystal is itself among the listed phases, one from Alexandria.", "No moments survive from a start with parallel spins.", "The band gap is indirect, from M to Γ. The least direct gap lies at Γ."]}, "run_times": {"relaxation_and_ground_state": ["The learned potential PET-MAD, first guess at the structure, which DFT may not use (30 atoms): 13 s on 4 vCPUs (Intel Xeon).", "r²SCAN single point, 3 runs (30 atoms): from 19 s (144 k-points) to 32 s (36 k-points, spin-polarised) on 4 vCPUs, summing to 71 s.", "r²SCAN relaxation (30 atoms, 36 k-points, 6 steps): 20 s on 4 vCPUs (AMD EPYC).", "r²SCAN single point with band energies, 2 runs (30 atoms, 36 k-points): 17 s (bands at 9 k-points) and 38 s (bands at 33 k-points) on 4 vCPUs (Intel Xeon).", "r²SCAN+SOC single point with band energies (30 atoms, 36 k-points, bands at 9 k-points): 73 s on 4 vCPUs (Intel Xeon Platinum 8488C).", "Together these used 15 vCPU-minutes."]}}